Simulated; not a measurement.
{"formula": "In2SnBi", "space_group": "Pmmn", "property": "electric field gradients and quadrupole couplings", "method": {"name": "r²SCAN+rVV10", "program": "dft", "known_error": "In our tests on 74 crystals, 83 quadrupole couplings of various elements lay typically 10% from the measured ones, and within 25% four times in five, though small ones can be far off."}, "notes": ["The gradients are for atoms at rest. Vzz is the tensor's principal value of largest size. A coupling is the size of eQVzz/h, for the isotope's tabulated quadrupole moment Q (Stone, IAEA, INDC(NDS)-0833, 2021, and for Bi arXiv:2503.19488). A site's number counts its element's sites in the structure's order. The gradients are calculated with harder PAW data than usual, which can change the gradients at elements other than Bi by about a tenth.", "Spin–orbit coupling is left out, which can move the gradients at and beside In, Sn and Bi. In our tests it moved some heavy elements' by next to nothing, and Bi's in Bi₂Se₃ by over half."], "caution": "Some of these results are doubtful; see the notes after them.", "values": {"sites": {"In1": {"Vzz_1e21_V_per_m2": -4.37, "asymmetry": 0.04, "isotope": "115In", "quadrupole_coupling_size_MHz": 81.6, "highest_NQR_line_MHz": 13.6}, "In2": {"Vzz_1e21_V_per_m2": -7.62, "asymmetry": 0.8, "isotope": "115In", "quadrupole_coupling_size_MHz": 142, "highest_NQR_line_MHz": 22.4}, "Sn": {"Vzz_1e21_V_per_m2": -11.7, "asymmetry": 0.34}, "Bi": {"Vzz_1e21_V_per_m2": -23.7, "asymmetry": 0.86, "Vzz_axis": "along b (towards a neighbouring In)", "isotope": "209Bi", "quadrupole_coupling_size_MHz": 242, "highest_NQR_line_MHz": 37.9}}}, "structure": {"origin_choice": 2, "cell": {"a": 5.574, "b": 6.093, "c": 6.571}, "sites": [["In", "2a", 0.25, 0.25, 0.1351], ["In", "2b", 0.25, 0.75, 0.6201], ["Sn", "2a", 0.25, 0.25, 0.6173], ["Bi", "2b", 0.25, 0.75, 0.1149]], "relaxed_in": "r²SCAN+rVV10", "starting_structure": "a calculated one from the Alexandria database"}, "ground_state": {"method": "r²SCAN+rVV10", "program": "dft", "energy_above_hull_meV_per_atom": 33, "magnetic_order": "none"}, "notes_on_the_results": {"notes": ["By Löwdin's projections, Bi's p orbital along the axis of Vzz holds 1.09 electrons, and the two across it 1.01 each on average. These counts move charge from anions to cations, so they compare only between sites with like neighbours, and to about 0.03 electron. In our tests an imbalance of under 0.2 electron followed the gradient poorly.", "At In1, In2 and Sn, a coarser mesh of k-points may change the gradient by up to a quarter, or by 0.04 × 10²¹ V/m² where it is small.", "Where the asymmetry is near 1, Vzz's sign and axis say little.", "The remaining notes are on the crystal's structure and ground state.", "The crystal's relaxation began in space group P2_1/m with 8 atoms in the primitive cell, and ended within 0.03 Å of the higher symmetry of space group Pmmn."]}, "run_times": {"this_property": ["r²SCAN+rVV10 single point with electric field gradients, 2 runs (8 atoms, 800 eV cutoff): 69 s (840 k-points) and 85 s (1,760 k-points) on 16 vCPUs (AMD EPYC).", "r²SCAN+rVV10 single point (8 atoms, 384 k-points): 14 s on 16 vCPUs (AMD EPYC).", "Together these used 45 vCPU-minutes."]}}